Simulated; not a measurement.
{"formula": "RbBH4", "space_group": "F-43m", "property": "the elastic constants, and the bulk, shear and Young's moduli", "method": {"name": "small strains, starting from the crystal as relaxed in RPBE", "program": "our DFT code", "run_in": "RPBE", "as_run": ["Our DFT code strained the relaxed crystal, in RPBE."], "in_general": "The cell is strained slightly along each independent direction, its atoms are relaxed, and the elastic constants are read from the stresses, in the ground state's own method and magnetic order. The moduli are Hill's means for a dense polycrystal at 0 K. They say how a perfect crystal gives at first, and nothing of when it yields or breaks. Our DFT code, VASP or ABINIT gives the forces and stresses, and our own scripts fit the constants to them. Outside our DFT code they also relax the atoms, and they correct VASP's stress for its cutoff.", "caveats": ["At room temperature it is cubic, with its BH₄ ions oriented at random. This is an ordered cubic model, in which they all have the same orientation."]}, "notes": ["Our DFT code strained the relaxed crystal, in RPBE."], "values": {"bulk_modulus_in_GPa": 9, "shear_modulus_in_GPa": 5, "Young's_modulus_in_GPa": 14}, "structure": {"cell": {"a": 7.303}, "sites": [["Rb", "4a", 0, 0, 0], ["B", "4b", 0.5, 0.5, 0.5], ["H", "16e", 0.4024, 0.4024, 0.4024]], "relaxed_in": "RPBE", "starting_structure": "a calculated one from the Materials Project"}, "notes_on_the_results": {"notes": ["Elastic constants in GPa (atoms relaxed under strains of about 1%): C₁₁ = 17.5, C₁₂ = 4.7, C₄₄ = 4.9.", "A polycrystal, by Hill's mean: bulk modulus 8.9 GPa, shear modulus 5.5 GPa, Young's modulus 13.7 GPa, Poisson's ratio 0.25."]}, "run_times": {"this_calculation": ["Our DFT code, RPBE relaxation in a fixed cell for the elastic constants, 2 runs (6 atoms, 6×6×6 k-mesh, 3 steps): 10 s each on 4 vCPUs (Intel Xeon)."]}}